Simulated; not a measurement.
{"formula": "AgAlSe2", "space_group": "P3m1", "property": "electric field gradients and quadrupole couplings", "method": {"name": "r²SCAN", "program": "dft", "known_error": "In our tests on 74 crystals, 83 quadrupole couplings of various elements lay typically 10% from the measured ones, and within 25% four times in five, though small ones can be far off."}, "notes": ["The gradients are for atoms at rest. Vzz is the tensor's principal value of largest size. A coupling is the size of eQVzz/h, for the isotope's tabulated quadrupole moment Q (Stone, IAEA, INDC(NDS)-0833, 2021). A site's number counts its element's sites in the structure's order.", "The remaining notes are on the crystal's structure and ground state.", "r²SCAN puts Cu's and Ag's filled d levels too high, so such a compound's gap is typically 0.6 to 1.1 eV too narrow, and can close."], "structure": {"cell": {"a": 3.724, "c": 7.131}, "sites": [["Ag", "1a", 0, 0, 0], ["Al", "1b", "1/3", "2/3", 0.4596], ["Se", "1a", 0, 0, 0.6438], ["Se", "1c", "2/3", "1/3", 0.2499]], "relaxed_in": "r²SCAN", "starting_structure": "a calculated one from the Alexandria database"}, "values": {"sites": {"Ag": {"Vzz_1e21_V_per_m2": -9.06, "asymmetry": 0.0}, "Al": {"Vzz_1e21_V_per_m2": 0.137, "asymmetry": 0.0, "Vzz_axis": "along c", "isotope": "27Al", "quadrupole_coupling_size_MHz": 0.486, "highest_NQR_line_MHz": 0.146}, "Se1": {"Vzz_1e21_V_per_m2": 4.94, "asymmetry": 0.0}, "Se2": {"Vzz_1e21_V_per_m2": 4.29, "asymmetry": 0.0}}}, "ground_state": {"method": "r²SCAN", "program": "dft", "energy_above_hull_meV_per_atom": 96, "magnetic_order": "none"}, "notes_on_the_results": {"notes": ["By Löwdin's projections, Al's p orbital along the axis of Vzz holds 0.59 electrons, and the two across it 0.57 each on average. These counts move charge from anions to cations, so they compare only between sites with like neighbours, and to about 0.03 electron. In our tests an imbalance of under 0.2 electron followed the gradient poorly.", "The remaining notes are on the crystal's structure and ground state.", "The crystal lies 96 meV per atom above another structure of this formula, a measured one (COD 1509160) in space group I-42d."]}, "run_times": {"this_property": ["r²SCAN single point with electric field gradients (4 atoms, 576 k-points): 7 s on 4 vCPUs (AMD EPYC).", "r²SCAN single point (4 atoms, 576 k-points): 8 s on 4 vCPUs (AMD EPYC).", "Together these used 60 vCPU-seconds."]}}